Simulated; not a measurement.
{"formula": "ZrSiO4", "space_group": "I4_1/a", "property": "point defect", "of": {"defect": "Zr on Si's site"}, "method": {"name": "r²SCAN supercell at one k-point, searched from several starting structures in PBEsol, corrected for its size, and set against HSE06's band edges", "program": "VASP 6.6.1, with our DFT code for the band edges and the permittivity, and pydefect 0.10.1 for the correction", "known_error": "This sort of defect wasn't checked systematically, but donors' levels deeper than 0.1 eV were 0.4 eV from measured ones on average, and anion vacancies' 0.6 eV, and localised holes were up to 0.8 eV too deep; formation energies were 0.5 eV off for Schottky and Frenkel pairs, nearly all in halides, and a like calculation of neutral oxygen vacancies was 0.8 eV off."}, "notes": ["Charges from +2 to −2 were calculated, in a supercell of 96 atoms whose images lie 9.5 Å apart. There, at one mean-value k-point, away from Γ, VASP relaxed twelve defect structures with PBEsol, and then, with r²SCAN, the best at each charge that the defect held. A relaxation stops, often at its first step in the second functional, once it is predicted to gain under 4 meV more in the first or 8 meV in the second, and that gain is counted. One that runs out of steps may have up to 50 meV left. The size correction (after Kumagai and Oba) uses a static permittivity of 13.6 to 15.6 by axis.", "Where Zr has a partly filled d or f shell, its levels are less sure, since r²SCAN misplaces such a shell.", "O₂ is taken as no richer than at 1000 K and 1 bar, and all else is at 0 K.", "The remaining notes are on the crystal's structure and ground state.", "The measured crystal that matches it was made under high pressure, and may be only metastable at normal pressure.", "A real form can lie above another if it is made at high pressure or temperature. DFT can also misrank two forms, as r²SCAN puts rutile above anatase, and hcp Co above bcc.", "The gap in r²SCAN is typically 20 to 30% too narrow, by our tests."], "caution": "Some of these results are doubtful; see the notes after them.", "values": {"host_band_gap_eV": 5.98, "stable_charges": [1, 0], "transition_levels": [{"charges": "+1/0", "above_valence_band_eV": 0.71, "below_conduction_band_eV": 5.27, "kind": "hole localised at the defect"}], "formation_energy_with_fermi_level_at_valence_band_top_eV": {"+1": 0.24, "0": 0.95, "-2": 13.36}, "formation_energy_with_fermi_level_in_mid_gap_eV": 0.95, "growth_for_these_energies": {"favours_the_defect": "most", "chemical_potentials_from_elements_at_0_K_eV": {"Zr": -2.16, "Si": 0.0}, "in_equilibrium_with": ["the phases into which the crystal would decompose, in its place", "solid ZrO₂ from the Materials Project"]}, "unpaired_electrons": {"+1": 1, "0": 0}, "capture_of_a_carrier": {"charge_before": 1, "captures": "electron", "zero_phonon_line_eV": 5.27, "relaxation_energy_eV": 1.08, "mean_phonon_energy_meV": 67, "huang_rhys_factor": 16.1, "classical_barrier_to_nonradiative_capture_eV": 4.04, "emission_peak_if_radiative_eV": 4.18, "emission_width_at_300_K_eV": 0.68}}, "structure": {"origin_choice": 2, "cell": {"a": 4.739, "c": 10.534}, "sites": [["Zr", "4a", 0, 0.25, 0.125], ["Si", "4b", 0, 0.25, 0.625], ["O", "16f", 0.1569, 0.0087, 0.2977]], "relaxed_in": "r²SCAN", "starting_structure": "a measured one from the Crystallography Open Database"}, "ground_state": {"method": "r²SCAN", "program": "our DFT code", "energy_above_hull_meV_per_atom": 69, "magnetic_order": "none"}, "notes_on_the_results": {"notes": ["Aligned by the mean electrostatic potential, HSE06's valence-band top lies 0.83 eV below r²SCAN's, and its conduction-band bottom 0.41 eV above r²SCAN's, whose gap is 4.74 eV with the supercell's settings. Unless it is said below, a deep level stays put while those edges move, so its depth changes by that edge's shift.", "At the level (+1/0) the hole is localised on a single O (one with 1 Si and 2 Zr neighbours). Its energy is taken from the orbital that it empties, in the distorted cell with that orbital filled, since r²SCAN would spread it out, and moves with the valence-band top from r²SCAN to HSE06. No negative state was found to be stable in the gap (though the crossing (0/−2) lies only 0.23 eV inside the conduction band).", "At a charge of 0, it has 4 O at 1.97 Å, where Si had 4 O at 1.65 Å. At a charge of +1 the defect has the localised hole. 62% of its orbital is on one O, with 21% in all on two more O nearby. The first O's bond to Si, of 1.65 Å, lengthens by 0.06 Å, and its 2 bonds to Zr, of 2.17 to 2.28 Å, lengthen by between 0.09 and 0.17 Å.", "These energies put the crystal 28 meV per atom above its competing phases of other formulas, which is within the functional's error, so it is taken as level with them, which narrows the chemical potentials' range or fixes them.", "At a charge of +1 the defect can capture an electron from the conduction-band bottom, which frees 5.27 eV. The atoms then move, by 1.9 amu^½ Å in mass-weighted distance, and give 1.08 eV to phonons, so the emission peaks at 4.18 eV. Of that relaxation, 0.32 eV is the correction for the cell's size, mostly for the ions' polarisation beyond it. The motion and its forces are only those within the cell. By the forces that set off that motion, the phonons' mean energy is 67 meV, and so the Huang–Rhys factor is 16. That makes the band 0.64 eV wide at half its height in the cold, and 0.68 eV at 300 K. The two states' parabolas cross 4.0 eV up, which is the classical barrier to capture without light. Any error in HSE06's gap passes into these energies. Stiff modes rule the phonons' mean energy, so the Huang–Rhys factor is a lower bound. The electron is taken from its band's edge, though by this method it first traps itself in this crystal, by 0.70 eV, which would lower the zero-phonon line by as much. In our tests in GaN, this method's emission peaks were 0.15 to 0.9 eV too low.", "By this method a hole also traps itself in the perfect crystal, by 0.44 eV, so no more than the rest of its depth binds it to the defect.", "At a charge of −2, where it isn't stable, the last carriers may be the band's own, which only so small a cell holds near the defect. An electron that might trap itself beside it wasn't sought. Only the nearest neighbours are listed, so longer bonds may be left out. HSE06 often makes so wide a gap too narrow, by a few tenths of an eV or, in the widest, by over 2 eV, so levels may lie further from one edge or both than is given, and one just inside the true gap may be missed. The edges' error also passes into the formation energies of charged states, and of those with a shallow or localised carrier.", "The remaining notes are on the crystal's structure and ground state.", "The crystal lies 69 meV per atom above another structure of this formula, a measured one (COD 9005518) in space group I4_1/amd."]}, "run_times": {"this_property": ["Our DFT code, r²SCAN single point (12 atoms, 75 k-points): 5 s on 4 vCPUs (AMD EPYC).", "Our DFT code, HSE06 single point with band energies (12 atoms, 4×4×4 k-mesh, bands at 2 k-points): 21 s on 16 vCPUs (AMD EPYC).", "Our DFT code, r²SCAN single point with band energies (12 atoms, 147 k-points, bands at 4 k-points): 6 s on 4 vCPUs (AMD EPYC).", "Our DFT code, r²SCAN DFPT Γ-point phonons, permittivity and Born charges with their ground state (12 atoms, 75 k-points, further k-points of its own for the field's response): 12 s on 16 vCPUs (AMD EPYC).", "pydefect, finite-size charge corrections, 19 runs: 2 to 8 s each on 4 vCPUs (AMD EPYC), summing to 71 s.", "Its runs, timed or not, include those on the perfect crystal, and any on an element, but not those behind its hull of competing phases."]}}